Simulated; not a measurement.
{"formula": "AgBiW2O8", "space_group": "C2/m", "property": "Seebeck coefficient against doping and temperature", "of": {"carriers": "electrons"}, "method": {"name": "Boltzmann equation at a constant relaxation time, on HSE06's bands with spin–orbit coupling, as our own script fitted them to its levels and r²SCAN's", "program": "The DFT code and BoltzTraP2 26.3.1", "known_error": "In our only tests with gaps over 1 eV in r²SCAN, on three oxides and TiCoSb, whose gaps reach 2.2 eV, it fell short of all 14 measured coefficients, typically by a third."}, "notes": ["BoltzTraP2 interpolated the bands from 133 k-points that symmetry leaves distinct, and misses further points near the edges by about 3 meV.", "Each mass is that of one parabolic band with as many electrons and the same conductivity or Seebeck coefficient.", "The values without an axis are for grains of all orientations side by side. In so low a symmetry the axes are the conductivity's principal ones, which are found anew at each doping and temperature.", "While one sign of carrier conducts, the coefficient depends on how the relaxation time changes with energy, and not on its length. The second set of values has scattering in proportion to the density of states, which in doped crystals missed measurements by more, nearly always falling short, and sometimes had the wrong sign.", "The highest power factor is sought among the dopings of 10¹⁷ to 10²¹ per cm³ that give the coefficient the carriers' own sign, and leave the Fermi level within 0.5 eV of the gap.", "Doping only moves the Fermi level in the static crystal's bands, which is crude at 10²¹ per cm³. Phonon drag and polarons are left out, and whether the crystal can be so doped or so heated isn't calculated.", "The remaining notes are on the crystal's structure and ground state.", "r²SCAN puts Cu's and Ag's filled d levels too high, so such a compound's gap is typically 0.8 to 1.5 eV too narrow, and can close.", "With spin–orbit coupling a gap in r²SCAN is usually too narrow, so it needn't be nearer the real one than the gap without."], "caution": "Some of these results are doubtful; see the notes after them.", "structure": {"cell": {"a": 10.181, "b": 11.058, "c": 7.271, "beta": 128.21}, "sites": [["Ag", "4i", 0.1973, 0, 0.5128], ["Bi", "4g", 0, 0.2147, 0], ["W", "4h", 0, 0.3412, 0.5], ["W", "4i", 0.2838, 0, 0.0199], ["O", "4i", 0.0596, 0, 0.8402], ["O", "4i", 0.4798, 0, 0.66], ["O", "8j", 0.0547, 0.2437, 0.3631], ["O", "8j", 0.1732, 0.3752, 0.0956], ["O", "8j", 0.2231, 0.3789, 0.7644]], "relaxed_in": "r²SCAN", "starting_structure": "a calculated one from the Materials Project"}, "values": {"net_doping_per_cm3": [1e+18, 1e+19, 1e+20, 1e+21], "seebeck_coefficient_microvolt_per_K": {"300 K": [-570, -373, -182, -49], "600 K": [-652, -454, -258, -85], "900 K": [-693, -495, -298, -108]}, "seebeck_coefficient_with_scattering_by_density_of_states_microvolt_per_K": {"300 K": [-532, -334, -148, -22], "600 K": [-608, -410, -216, -47], "900 K": [-650, -451, -254, -69]}, "seebeck_coefficient_by_axis_microvolt_per_K": {"best conducting": {"300 K": [-568, -371, -181, -49], "600 K": [-650, -452, -257, -87], "900 K": [-694, -496, -299, -112]}, "second": {"300 K": [-568, -370, -181, -52], "600 K": [-652, -453, -258, -86], "900 K": [-693, -494, -297, -106]}, "third": {"300 K": [-587, -388, -194, -42], "600 K": [-657, -458, -261, -76], "900 K": [-692, -494, -295, -102]}}, "conductivity_over_relaxation_time_1e18_per_ohm_m_s": {"300 K": [0.018, 0.18, 1.8, 16], "600 K": [0.017, 0.17, 1.7, 15], "900 K": [0.016, 0.16, 1.6, 13]}, "conductivity_over_relaxation_time_by_axis_1e18_per_ohm_m_s": {"best conducting": {"300 K": [0.025, 0.25, 2.5, 22], "600 K": [0.024, 0.24, 2.3, 20], "900 K": [0.021, 0.21, 2.1, 18]}, "second": {"300 K": [0.023, 0.23, 2.2, 20], "600 K": [0.021, 0.21, 2.1, 19], "900 K": [0.019, 0.19, 1.9, 16]}, "third": {"300 K": [0.007, 0.07, 0.74, 7.2], "600 K": [0.0073, 0.073, 0.74, 6.4], "900 K": [0.0067, 0.067, 0.66, 5.5]}}, "fermi_level_above_the_conduction_band_bottom_eV": {"300 K": [-0.11, -0.05, 0.02, 0.19], "600 K": [-0.27, -0.15, -0.02, 0.18], "900 K": [-0.45, -0.27, -0.09, 0.15]}, "conductivity_mass_in_electron_masses": {"300 K": [1.6, 1.6, 1.6, 1.7], "600 K": [1.6, 1.6, 1.6, 1.9], "900 K": [1.8, 1.8, 1.8, 2.1]}, "seebeck_mass_in_electron_masses": {"300 K": [1.8, 1.8, 1.8, 1.7], "600 K": [1.7, 1.7, 1.7, 1.5], "900 K": [1.6, 1.6, 1.5, 1.3]}, "highest_power_factor_over_relaxation_time_1e10_W_per_m_K2_s": {"300 K": 6.3, "600 K": 15, "900 K": 20}, "doping_at_that_power_factor_per_cm3": {"300 K": 2e+20, "600 K": 4e+20, "900 K": 4e+20}, "seebeck_coefficient_at_that_power_factor_microvolt_per_K": {"300 K": -145, "600 K": -157, "900 K": -176}, "gap_of_these_bands_eV": 3.36}, "ground_state": {"method": "r²SCAN", "program": "dft", "energy_above_hull_meV_per_atom": 0, "magnetic_order": "none"}, "notes_on_the_results": {"notes": ["The bands are r²SCAN's, corrected by a fit to HSE06's own levels at 50 k-points. Near the edges the fit misses a point that is left out of it by about 15 meV, on average.", "The bands have a gap of 3.36 eV, against a gap of 2.42 eV in r²SCAN with spin–orbit coupling.", "Within 0.3 eV of their bottom, the conduction bands have minima at the zone-boundary point k = (0, 1, 0) (one valley). Here k is in the reciprocal axes of the conventional cell. Near the valence band's top the fit misses one of HSE06's own levels by 29 meV. Valleys with a barrier of under 15 meV between them count as one."]}, "run_times": {"this_property": ["r²SCAN+SOC single point with band energies, 5 runs (24 atoms, 32 k-points): from 21 s (bands at 8 k-points) to 52 s (bands at 60 k-points) on 16 vCPUs (AMD EPYC), summing to 3.2 min.", "Gaussian-process model of a hybrid's correction to the bands, 4 runs: 1 to 2 s each on 4 vCPUs (AMD EPYC), summing to 7 s.", "HSE06+SOC single point with band energies, 7 runs (24 atoms, 18 k-points, bands at 6 k-points, light settings): 82 to 99 s each on 32 vCPUs (AMD EPYC), summing to 11 min.", "BoltzTraP2, band interpolation and Boltzmann transport (24 atoms, 14 bands, 133 irreducible k-points): 4 s on 4 vCPUs (AMD EPYC).", "BoltzTraP2, band interpolation and search for valleys (24 atoms, 14 bands, 133 irreducible k-points): 2 s on 4 vCPUs (AMD EPYC).", "Together these used 6.6 vCPU-hours."]}}